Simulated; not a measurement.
{"formula": "Ca6Sn2NSe", "space_group": "Fm-3m", "property": "orbital make-up of the electronic states", "method": {"name": "r²SCAN+rVV10, with Löwdin's projections of the states", "program": "our DFT code", "known_error": "In our tests on 61 crystals, our DFT code and VASP agreed within 0.05 eV on a centre and 1 point on a share nine times in ten, but another choice of orbitals often changes a share by 10 to 60% of itself, and typically moves a centre by 0.1 eV, or by 0.3 for an early metal's d and 0.7 for a metal's p."}, "notes": ["Our DFT code projects the states on free atoms' orbitals, made orthogonal by Löwdin's method, and our own script averages over energy, so counts and shares are approximate.", "A shell's centre is the mean energy of the middle 80% of its filled states, over all its element's atoms, and its marks are the means around their 10% and 90% points. Its count includes its share of the bonds, so a formally empty shell has one too.", "What a shell has below the lowest energy that is counted, as in the 2s bands of N, O and F, is left out, so its count can be short.", "Energies are from the Fermi level, and states are counted down to −12 eV, or −17 for Sn 5s. A shell may have gaps between its marks, so its centre is a mean and needn't be a level. Weight in a distant band can pull a mark far out, and the centre too.", "Densities of states are of both spins, and are converged to about 5%, except beside narrow peaks and in dips. Those at the Fermi level are averaged over about 0.1 eV, so beside a steep edge they take in its tail.", "The rest of the states lies in shells that aren't named, such as most elements' outer s, or in no orbital, as between the atoms. Most metals' empty p shells aren't projected on, so their neighbours' counts and shares take in part of that weight.", "The empty d shell of Ca is projected on for the shares, and not for the counts.", "The d shell of Ca is wide enough to take in part of the neighbours' states, so its weight at the Fermi level can be too high.", "These states are calculated without spin–orbit coupling, which would split Se 4p and Sn 5p."], "structure": {"cell": {"a": 10.256}, "sites": [["Ca", "24e", 0.2312, 0, 0], ["Sn", "8c", 0.25, 0.25, 0.25], ["N", "4a", 0, 0, 0], ["Se", "4b", 0.5, 0.5, 0.5]], "relaxed_in": "r²SCAN+rVV10", "starting_structure": "a calculated one from the Alexandria database"}, "values": {"filled_shells": {"Sn 5s": {"electrons_per_atom": 1.7, "centre_eV": -6.27, "lower_mark_eV": -6.5, "upper_mark_eV": -5.1}, "Sn 5p": {"electrons_per_atom": 4.2, "centre_eV": -0.74, "lower_mark_eV": -1.8, "upper_mark_eV": -0.1}, "N 2p": {"electrons_per_atom": 4.9, "centre_eV": -2.22, "lower_mark_eV": -2.8, "upper_mark_eV": -1.6}, "Se 4p": {"electrons_per_atom": 5.4, "centre_eV": -3.63, "lower_mark_eV": -3.9, "upper_mark_eV": -2.1}}, "states_at_the_fermi_level_per_eV_per_atom": 0.58, "mean_states_per_eV_per_atom_in_ranges_from_the_fermi_level": {"−1.5 to 0 eV": 0.69, "−0.3 to 0 eV": 0.86, "0 to 0.3 eV": 0.26, "0 to 1.5 eV": 0.076}, "shares_at_the_fermi_level_percent": {"Sn 5p": 60, "Ca 3d": 35, "N 2p": 1, "Se 4p": 1, "the rest": 3}, "states_at_the_fermi_level_per_eV_per_atom_of_its_element": {"Ca 3d": 0.34, "Sn 5s": 0.007, "Sn 5p": 1.73, "N 2p": 0.053, "Se 4p": 0.053}}, "ground_state": {"method": "r²SCAN+rVV10", "program": "our DFT code", "energy_above_hull_meV_per_atom": 76, "magnetic_order": "none"}, "notes_on_the_results": {"notes": ["Within 1.5 eV of the Fermi level the density of states, per eV and atom and averaged over about 0.1 eV, is highest (0.90) at −1.05 eV. It stays above half of that from −1.33 to +0.08 eV. Unaveraged, it is under 0.002, as in a gap or a very light band, from about +0.74 to +1.19 eV."]}, "run_times": {"this_property": ["Our DFT code, r²SCAN+rVV10 single point with density of states, 2 runs (10 atoms, 6×6×6 k-mesh, 11×11×11 k-mesh for the density of states): 12 to 14 s each on 16 vCPUs (AMD EPYC).", "Of these, the runs added for the analysis of the shells (methods run: r²SCAN+rVV10) used 3.7 vCPU-minutes.", "Of these, the runs added for the analysis of the Fermi level (methods run: r²SCAN+rVV10) used 3.2 vCPU-minutes.", "A calculation may also rest on runs that weren't added for it."]}}